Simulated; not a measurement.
{"formula": "CaCrFeP2", "space_group": "I-4m2", "property": "Bader charges", "method": {"name": "r²SCAN, with Bader's analysis of the density", "program": "our DFT code", "known_error": "In our tests on over 100 crystals, our DFT code's and VASP's mean charges of an element differed by 0.01 e in the median, and by about 0.3 e at most, in perchlorates, where our DFT code's match a calculation with all the electrons."}, "notes": ["A Bader charge is not an oxidation state: in a salt it's usually smaller, and in an alloy it also counts how the atoms share the space.", "Our own script averages the atoms' charges, and gives any maximum of the density on a bond between two like atoms of a non-metal or metalloid to those atoms.", "Electrons between the atoms, as in an electride, count as an atom's unless the density has a maximum there.", "The remaining notes are on the crystal's structure and ground state.", "r²SCAN puts the magnetic metals Cr, Fe and Co too low in energy beside many of their compounds, so one that has been made can seem unstable, most of all where that element is among its competing phases.", "r²SCAN can give a metal moments that are too large, or that the real one lacks, and can choose the wrong order."], "values": {"mean_charges_e": {"Ca": 1.44, "Cr": 0.81, "Fe": 0.33, "P": -1.29}, "mean_basin_volumes_Å3": {"Ca": 13.4, "Cr": 11.5, "Fe": 12.6, "P": 22.4}}, "structure": {"cell": {"a": 3.928, "c": 10.682}, "sites": [["Ca", "2a", 0, 0, 0], ["Cr", "2c", 0, 0.5, 0.25], ["Fe", "2d", 0, 0.5, 0.75], ["P", "4e", 0, 0, 0.3647]], "relaxed_in": "r²SCAN", "starting_structure": "a calculated one from the Alexandria database"}, "ground_state": {"method": "r²SCAN", "program": "our DFT code", "energy_above_hull_meV_per_atom": 74, "magnetic_order": "antiferromagnetic"}, "run_times": {"this_property": ["Our DFT code, r²SCAN single point with Bader charges (10 atoms, 600 k-points, spin-polarised): 30 s on 16 vCPUs (AMD EPYC)."]}}